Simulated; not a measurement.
{"formula": "CsTbCdSe3", "space_group": "Cmcm", "property": "the gap's shift by zero-point motion and by warming, and its slope", "method": {"name": "the gap with temperature, starting from the crystal as relaxed in r²SCAN+rVV10", "program": "VASP 6.6.1; our DFT code; the learned potential PET-OMat", "settings": {"functional": "r2SCAN"}, "run_in": "r²SCAN", "in_general": "Second-order perturbation theory (Allen, Heine and Cardona, non-adiabatic) shifts the ground state's band edges by PBEsol's or r²SCAN's harmonic phonons, corrected for long polar waves. Thermal expansion comes from a learned potential, which relaxes the crystal itself, and its effect from the ground state's method. Anharmonicity, spin–orbit coupling and excitons are omitted. PBE's zero-point shifts mostly lie within 25% of measured ones (Miglio and others, 2020), and slopes are usually too gentle. A run that names no functional takes r²SCAN where the tool allows that for the crystal, and otherwise PBEsol. In our tests on 15 crystals, r²SCAN's zero-point shifts were 40% over measured ones at the median. PBEsol's shifts are ABINIT's or Quantum ESPRESSO 7.5's, with our own pseudopotentials. r²SCAN's are VASP's, from displaced supercells. Our scripts join the sums and work out α, the expansion, supercells' force constants and, outside ABINIT, the longest waves.", "caveats": ["Its expansion is a learned potential's. Such potentials' expansions are typically 10 to 20% off measurement, and they often err on which axis expands more.", "Our PAW files hold the 4f electrons of Tb in the core, as those of a trivalent ion, so its 4f moments and levels are left out unless a method treats that shell by name."]}, "values": {"zero-point_shift_of_the_gap_with_r²SCAN's_phonons_in_meV": null, "shift_of_the_gap_at_300_K_from_the_static_crystal's_with_r²SCAN's_phonons_in_meV": null, "change_of_the_gap_with_temperature_near_300_K_with_r²SCAN's_phonons_in_meV/K": null, "change_of_the_gap_with_temperature_near_300_K_at_a_fixed_lattice_with_r²SCAN's_phonons_in_meV/K": -0.504, "zero-point_shift_of_the_gap_at_a_fixed_lattice_with_r²SCAN's_phonons_in_meV": -118, "shift_of_the_gap_at_300_K_at_a_fixed_lattice_with_r²SCAN's_phonons_in_meV": -228, "band_gap_at_300_K_with_r²SCAN's_phonons_in_eV": null, "Fröhlich_coupling_α_of_the_more_strongly_coupled_carrier_with_r²SCAN's_phonons": 2.5}, "structure": {"cell": {"a": 4.254, "b": 15.818, "c": 11.094}, "sites": [["Cs", "4c", 0, 0.257, 0.25], ["Tb", "4a", 0, 0, 0], ["Cd", "4c", 0, 0.5427, 0.25], ["Se", "4c", 0, 0.9405, 0.25], ["Se", "8f", 0, 0.3787, 0.5449]], "relaxed_in": "r²SCAN+rVV10", "starting_structure": "a measured one from the Crystallography Open Database"}, "notes_on_the_results": {"notes": ["The gap with temperature, by the non-adiabatic theory of Allen, Heine and Cardona in VASP, with r²SCAN's electrons and harmonic phonons in the ground state's own cell. Between the ground state's band edges this calculation has a gap of 2.68 eV.", "At a fixed lattice, zero-point motion moves the valence edge (at Γ) by +59 meV and the conduction edge (at the zone-boundary point k = (0, 1, 0)) by −58, and so the gap by −118. At 300 K these are +117, −111 and −228 meV.", "For comparison, the long-range field of polar phonons alone would bind a hole by 49 meV (α = 2.5, with ⟨√m⟩² = 0.79 electron masses), and an electron by 47 meV (α = 2.4, with ⟨√m⟩² = 0.71 electron masses). That is Fröhlich's αħω, with ε∞ = 5.1, ε₀ = 11.5 and a mean polar phonon of 20 meV. The Born charges and ε∞ are by perturbation theory in our DFT code, with r²SCAN.", "The phonons' mean energy is 14 meV. The atoms' root mean square displacements along one axis at 0 and 300 K are, in pm: Se 4.5 and 11.1; Cd 4.4 and 12.2; Cs 5.1 and 15.8; Tb 3.8 and 10.7.", "The thermal expansion is by the quasi-harmonic approximation to first order, in the learned potential PET-OMat, on a structure that the potential relaxed and DFT didn't. Put on the ground state's own cell, it changes the volume by +0.44% at 0 K and +2.61% at 300 K, by which temperature it has changed a by +0.56%, b by +1.48% and c by +0.55%. In r²SCAN+rVV10 that moves the gap by +10 and +44 meV, with a slope of +0.124 meV/K near 300 K. Such potentials' expansions are typically 10 to 20% off measurement, and they often err on which axis expands more. No other learned potential that this tool uses knows all its elements, to check that by.", "At a fixed lattice, the gap changes by −0.504 meV/K near 300 K. With the expansion's +10 and +44 meV, its shifts at 0 and 300 K would be −108 and −184 meV, with a slope of −0.380 meV/K, but those totals count as no value.", "The phonons were calculated in one supercell, of 72 atoms and with one wave vector for its electrons, and interpolated to a mesh of 18×18×8, with a correction for longer polar waves. Halving that mesh moves the shifts at 0 and 300 K by 24 and 23 meV, and the slope by 0.01 meV/K. Another valley lies close to the conduction edge, and may shift differently. The sum's broadening, of 20 meV, makes the polar phonons' part of the slope a tenth or two too steep. The conduction edge's shift was taken 0.04 Å⁻¹ from it, at the nearest point that the sums' meshes hold, which makes it less sure."]}, "run_times": {"this_calculation": ["Our DFT code, r²SCAN single point (12 atoms, 40 k-points): 15 s on 4 vCPUs (AMD EPYC).", "Our DFT code, r²SCAN DFPT permittivity and Born charges with their ground state (12 atoms, 40 k-points, 80-point k-mesh for the field's response in a reduced basis): 1.9 min on 16 vCPUs (AMD EPYC).", "The learned potential PET-OMat, relaxation, and quasi-harmonic phonons in supercells (12-atom unit cell): 69 s on 4 vCPUs (AMD EPYC).", "Our DFT code, r²SCAN+rVV10 single point, 4 runs (12 atoms, 120 k-points): 13 to 14 s each on 4 vCPUs (AMD EPYC), summing to 54 s.", "Our DFT code, r²SCAN+rVV10 single point with band energies, 4 runs (12 atoms, 24 k-points, bands at 54 k-points): 7 to 10 s each on 16 vCPUs, summing to 31 s.", "Our DFT code, r²SCAN+rVV10 single point with band energies, 2 runs (12 atoms, 24 k-points, bands at 4 k-points): 16 to 19 s each on 4 vCPUs (Intel Xeon)."]}}